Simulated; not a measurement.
{"formula": "YP5", "space_group": "P2_1/m", "property": "barrier to an ion's migration", "of": {"ion": "Y", "charge": 3, "mechanism": "vacancy", "path": "the easiest"}, "method": {"name": "HSE06 in a supercell, on paths from nudged elastic bands in the learned potential PET-MAD", "program": "The DFT code, with UPET 0.3.1 and ASE 3.30 for the paths", "known_error": "In our tests on 21 barriers of charged defects in insulators, nearly all of them vacancies, HSE06 missed the measured one by 0.16 eV on average and was too low in 17, where r²SCAN missed by 0.13 eV; none of those had a charge of over 2, for which supercells err more."}, "notes": ["The barrier is the least energy, above the lowest form of one isolated vacancy, at which the hops that were found join into an endless path. The energy to make the vacancy, its binding to other defects, and zero-point motion are left out.", "The supercell has 48 atoms and repeats every 10.2 Å, with the crystal's lattice held. The vacancy is made by removing Y³⁺, against a uniform background charge, so no polaron goes with it. A real vacancy may take a lower charge than that. The lattice is r²SCAN's, and HSE06's own could give another barrier. The potential has no notion of charge, so its own energies may be those of another charge.", "The potential's own figures and the size corrections come from structures that the learned potential PET-MAD relaxed and DFT didn't. The potential was trained on r²SCAN, and has no notion of charge.", "Each energy has its own size correction, for the strain between the defect and its periodic copies, which the potential finds in a cell of 288 atoms. By a sum over point charges, the charge's interaction with its copies makes the barrier too high by about 2.9 eV divided by the static permittivity, which wasn't calculated.", "HSE06 samples the supercell's whole zone with a mesh of 5 k-points.", "The search follows a limited number of forms and hops, and can miss a lower path.", "Fixed settings of the search for hops, unless a run says otherwise: BFGS relaxes the defect's forms to 0.015 eV/Å or for 150 steps, whichever comes first. Each hop is first relaxed halfway along, in up to 5 of the roomiest ways past the atoms in between. Only hops that may bear on a barrier, and a few more, get a band, by one of those ways. Another way gets one only if its middle lies below that band's top, so a lower way can be missed. A band starts with 5 to 9 images between its ends, and has springs of 1 eV/Å² and the improved tangent. FIRE moves it to 0.3 eV/Å or for 25 steps, and then, with its top image climbing and looser limits for the others, to 0.04 eV/Å or for 80 steps. A band that passes a resting place is split there. A top image that hasn't settled is then moved on its own, by BFGS. A hop is given up if its ends relax to other places, if over 0.12 eV/Å is left on its top image, or if an atom jumps over 2.2 Å between images. In a larger cell BFGS relaxes each form and saddle to 0.01 eV/Å or for 110 steps, with a saddle kept from moving along its unstable mode, or along its band if none is found. It counts as lost there if its fastest atom's distance to one of its 4 nearest neighbours changes by over 0.3 Å. Any band still running 120 minutes into the search is stopped, and so is any relaxation at 180 minutes.", "Fixed settings of the denser bands in PET-MAD: up to 12 hops that still have no saddle, and may decide the easiest path or the barrier that was asked for, get such bands from two starts, and keep the lower. Those have 7 to 35 images between their ends, whatever number the run has set, and springs of 5 eV/Å². FIRE moves them whole for up to 250 steps, and only then do their top images climb, by BFGS. They are given up 220 minutes into the search, and in this potential the search's other two limits on time are 180 minutes longer than usual.", "Fixed settings of DFT's correction of a hop: it takes up to 10 quasi-Newton steps, which start from the potential's force constants and move no atom over 0.2 Å. They end once the next is predicted to change the energy by under 0.02 eV, or 0.06 after the last that is allowed, and that change is added. A saddle whose first forces reach 0.15 eV/Å (rms) is also tested by a step off it, if any step is left. HSE06 takes its own such steps after the semilocal functional's, from that one's geometry and force constants wherever it has settled the cell."], "caution": "The crystal's structure or ground state is in some doubt; see the notes after the results.", "values": {"barrier_eV": 1.74, "path_crosses_the_crystal": "along a", "hops_calculated_in_DFT": [{"between": "two Y sites", "length_Å": 4.97, "direction": "along a", "saddle_above_the_lowest_form_eV": 1.74}], "neighbours_of_the_moving_ion": {"at_the_limiting_saddle": "5 P at 2.70 to 3.15 Å", "nearest_other_atom_there": "P at 3.30 Å", "nearest_P_there_had_they_not_moved": "2.32 to 3.09 Å", "nearest_P_when_it_is_on_its_lattice_site": "8 at 2.94 to 3.04 Å"}, "size_correction_in_the_barrier_eV": -0.2, "by_the_learned_potential_alone": {"barrier_eV": 1.77, "energies_along_the_limiting_hop_without_size_correction_eV": [0.0, 0.34, 1.36, 1.98, 1.77, 1.59, 1.38, 1.17, 0.81, 0.27, 0.0], "limiting_hop_bows_by_Å": 0.3}}, "structure": {"cell": {"a": 4.97, "b": 9.419, "c": 5.367, "beta": 102.24}, "sites": [["Y", "2e", 0.003, 0.25, 0.3475], ["P", "2e", 0.2809, 0.25, 0.8936], ["P", "4f", 0.2881, 0.5287, 0.4035], ["P", "4f", 0.3847, 0.5919, 0.0456]], "relaxed_in": "r²SCAN", "starting_structure": "a calculated one from the Materials Project"}, "ground_state": {"method": "r²SCAN", "program": "dft", "energy_above_hull_meV_per_atom": 0, "magnetic_order": "none"}, "notes_on_the_results": {"notes": ["For comparison, r²SCAN by the DFT code puts the limiting saddle 1.75 eV above the same form of the vacancy, with the same correction for the cell's size, where HSE06 has 1.74.", "On the vacancy as r²SCAN had relaxed it, HSE06 found forces of 0.10 eV/Å (rms), for which the change from relaxing, under 0.02 eV, was only estimated. On the saddle as r²SCAN had relaxed it, HSE06 found forces of 0.11 eV/Å (rms), and took 1 step, which moved atoms by up to 0.04 Å.", "Of 8 candidate hops, the potential has a finished band for 4. The search dropped 2 of the 8 beforehand, for lying over about 5 eV halfway or for sliding to another resting place. With no correction for the cell's size, it has the limiting hop's top at 1.98 eV. The lowest hops that this calculation left to the potential are one of 4.99 Å, with its top at 2.82 eV; one of 6.00 Å, at 3.69 eV; one of 5.37 Å along c, at 3.89 eV. Those with no finished band include one of 6.77 Å, whose roughly relaxed middle lies at 4.09 eV.", "In the supercell the potential has 1.98 eV for the saddle that limits its own easiest path, and on the same structures, with no atom moved, a second potential, PET-OMat, has 1.81 eV.", "The remaining notes are on the crystal's structure and ground state.", "In r²SCAN, a gap as narrow as this crystal's is often half the real one, or less."]}, "run_times": {"this_property": ["HSE06 single point, 4 runs: from 9 s (12 atoms, 40 k-points) to 46 s (47 atoms, 5 k-points, charged cell) on 16 vCPUs (AMD EPYC), summing to 2.2 min.", "r²SCAN single point, 7 runs: from 7 s (12 atoms, 40 k-points) to 24 s (47 atoms, 5 k-points, charged cell) on 4 vCPUs (AMD EPYC), summing to 2.2 min.", "The learned potential PET-MAD, relaxations and nudged elastic bands for a vacancy's hops, then single points of the smaller cell in PET-OMat (47 atoms, at least 4 paths, minima and saddles relaxed again with 287 atoms): 9.0 min on 16 vCPUs (AMD EPYC).", "The learned potential PET-MAD, finite-difference Hessian to precondition DFT's steps, 2 runs (47 atoms): 31 to 41 s each on 4 vCPUs (AMD EPYC).", "Together these used 3.2 vCPU-hours."]}}